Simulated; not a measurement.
{"formula": "Rb2CuF5", "space_group": "P4/mmm", "property": "refractive index and optical absorption", "method": {"name": "r²SCAN by independent particles, moved to HSE06's gap, without excitons, local fields, phonons or spin–orbit coupling", "program": "dft", "known_error": "We have no test on magnets, and in our tests on 54 other crystals with direct gaps over 1.2 eV, it missed the refractive index measured below the gap by 3% on average."}, "notes": ["The onsets share the error of HSE06's gap. In our tests on 44 magnetic insulators of 3d metals, HSE06 missed the measured gap, mostly an edge of absorption, by 0.7 eV on average, and was usually too wide.", "The remaining notes are on the crystal's structure and ground state.", "r²SCAN can choose the wrong magnetic order, or give one to a crystal that really has none."], "caution": "Some of these results are doubtful; see the notes after them.", "values": {"refractive_index_at_long_wavelengths": 1.54, "electronic_permittivity": 2.36, "refractive_index_at_589_nm": 1.57, "refractive_index_at_589_nm_by_polarisation": {"across c": 1.52, "along c": 1.67}, "birefringence_at_long_wavelengths": 0.112, "birefringence_at_589_nm": 0.15, "abbe_number": 18, "onset_of_direct_absorption_at_1_per_μm_eV": 4.24, "onset_above_band_gap_eV": 0.65, "onset_of_direct_absorption_at_10_per_μm_eV": 4.27, "direct_absorption_at_589_nm_per_μm": 0, "efficiency_of_an_ideal_solar_cell_0.5_μm_thick_by_direct_absorption_percent": 0.0}, "structure": {"cell": {"a": 6.173, "c": 3.838}, "sites": [["Rb", "2e", 0, 0.5, 0.5], ["Cu", "1a", 0, 0, 0], ["F", "1b", 0, 0, 0.5], ["F", "4j", 0.215, 0.215, 0]], "relaxed_in": "r²SCAN", "starting_structure": "a calculated one, made by putting other elements into a structure from the Materials Project or the Crystallography Open Database and relaxing it with the learned potential PET-OMat"}, "ground_state": {"method": "r²SCAN", "program": "dft", "energy_above_hull_meV_per_atom": 0, "magnetic_order": "antiferromagnetic"}, "notes_on_the_results": {"notes": ["Every transition is moved up by 2.23 eV, which makes the least direct gap 3.60 eV, as in HSE06. That is also its band gap, to within 0.02 eV.", "The transition across r²SCAN's least direct gap is forbidden or nearly so: its Kane energy 2|p|²/m is under 0.01 eV. No transition at that point up to 3.0 eV higher has a mean Kane energy of 1 eV.", "Direct absorption that is under 1 per μm, but can still matter in a thick piece, begins at the least direct gap of 3.60 eV.", "Some polarisation reaches 1 per μm at 4.23 eV, and at 4.39 eV all of them do, a spread of 0.16 eV. By axis, it is first reached at 4.39 eV across c and 4.23 eV along c.", "Up to 11 eV, the mean ε₂, smoothed by 0.1 eV, has 5 peaks, of which the lowest in energy and the most prominent are 3.2 at 4.4 eV, 2.8 at 5.5 eV, 3.0 at 6.3 eV and 2.1 at 7.0 eV.", "The shift exceeds the gap that it corrects, so the strength of the absorption near the edge is uncertain. Where that absorption is strong, the index is uncertain too, even at long wavelengths. In a magnet one shift for all transitions is crude, and those within an ion's own shell, which colour many such crystals, are missing.", "The remaining notes are on the crystal's structure and ground state.", "Without a U, the gap in r²SCAN of a compound with moments on an open d shell can be several times too narrow."]}, "run_times": {"this_property": ["HSE06 single point with band energies (16 atoms, 3×3×3 k-mesh, bands at 6 k-points, spin-polarised): 25 s on 16 vCPUs (AMD EPYC).", "r²SCAN single point with independent-particle optics (16 atoms, 5×5×5 k-mesh, 130 bands, k·p interpolation between the k-points, spin-polarised): 2.8 min on 4 vCPUs (Intel Xeon).", "r²SCAN single point with independent-particle optics (16 atoms, 5×5×5 k-mesh, 1 k-point for the optics, 23 empty bands, spin-polarised): 67 s on 4 vCPUs (Intel Xeon).", "Together these used 22 vCPU-minutes."]}}